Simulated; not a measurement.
{"formula": "CuInS2", "space_group": "P-4m2", "property": "point defect", "of": {"defect": "In on S's site"}, "method": {"name": "r²SCAN supercell at one k-point, searched from several starting structures in PBEsol, corrected for its size, and set against HSE06's band edges, with the energies of the states that are stable or nearly so from a larger supercell of 96 atoms", "program": "VASP 6.6.1, with our DFT code for the band edges and the permittivity, and pydefect 0.10.1 for the correction", "known_error": "This sort of defect wasn't checked systematically, but donors' levels deeper than 0.1 eV were 0.4 eV from measured ones on average, and anion vacancies' 0.6 eV; formation energies were 0.5 eV off for Schottky and Frenkel pairs, nearly all in halides, and a like calculation of neutral oxygen vacancies was 0.8 eV off; those tests had no larger supercell."}, "notes": ["Charges from +1 to −3 were calculated, in a supercell of 48 atoms whose images lie 10.4 Å apart. There, at one mean-value k-point, away from Γ, VASP relaxed 22 defect structures with PBEsol, and then, with r²SCAN, the best at each charge that the defect held. A relaxation stops, often at its first step in the second functional, once it is predicted to gain under 4 meV more in the first or 8 meV in the second, and that gain is counted. One that runs out of steps may have up to 50 meV left. The size correction (after Kumagai and Oba) uses a static permittivity of 11.7 to 12.3 by axis. Across a direct gap of only 0.32 eV that permittivity may be too large, and so the correction too small.", "Only the nearest neighbours are listed, so longer bonds may be left out.", "The remaining notes are on the crystal's structure and ground state.", "r²SCAN puts Cu's and Ag's filled d levels too high, so such a compound's gap is typically 0.6 to 1.1 eV too narrow, and can close."], "caution": "Some of these results are doubtful; see the notes after them.", "structure": {"cell": {"a": 3.932, "c": 5.49}, "sites": [["Cu", "1a", 0, 0, 0], ["In", "1c", 0.5, 0.5, 0.5], ["S", "2g", 0, 0.5, 0.2222]], "relaxed_in": "r²SCAN", "starting_structure": "a calculated one from the Open Quantum Materials Database"}, "values": {"host_band_gap_eV": 1.12, "stable_charges": [1, 0], "transition_levels": [{"charges": "+1/0", "above_valence_band_eV": 0.9, "below_conduction_band_eV": 0.23}], "formation_energy_with_fermi_level_at_valence_band_top_eV": {"+1": 1.15, "0": 2.04, "-1": 3.29}, "formation_energy_with_fermi_level_in_mid_gap_eV": 1.71, "growth_for_these_energies": {"favours_the_defect": "most", "chemical_potentials_from_elements_at_0_K_eV": {"In": -0.25, "S": -1.15}, "in_equilibrium_with": ["elemental Cu", "solid InS from the Materials Project"]}, "opposite_growth": {"chemical_potentials_from_elements_at_0_K_eV": {"In": -1.84, "S": -0.07}, "in_equilibrium_with": ["solid Cu₂InS₃ from Alexandria", "solid CuIn₅S₈ from the Materials Project"], "adds_to_formation_energy_eV": 2.67}, "unpaired_electrons": {"+1": 0, "0": 1}, "capture_of_a_carrier": {"charge_before": 0, "captures": "hole", "zero_phonon_line_eV": 0.9, "relaxation_energy_eV": 0.18, "mean_phonon_energy_meV": 20, "huang_rhys_factor": 9.3, "classical_barrier_to_nonradiative_capture_eV": 0.69, "emission_peak_if_radiative_eV": 0.71, "emission_width_at_300_K_eV": 0.23}}, "ground_state": {"method": "r²SCAN", "program": "our DFT code", "energy_above_hull_meV_per_atom": 0, "magnetic_order": "none"}, "notes_on_the_results": {"notes": ["Aligned by the mean electrostatic potential, HSE06's valence-band top lies 0.68 eV below r²SCAN's, and its conduction-band bottom 0.10 eV above r²SCAN's, whose gap is 0.34 eV with the supercell's settings. Unless it is said below, a deep level stays put while those edges move, so its depth changes by that edge's shift.", "With r²SCAN, VASP also relaxed the states that are stable or nearly so in a larger supercell, of 96 atoms whose images lie 13.5 Å apart, and corrected them likewise. That changed their energies by +0.10 eV at +1, +0.05 eV at 0 and +0.01 eV at −1. The results include those changes, while the structures, the relaxation that follows a capture and any other state's energy are the first cell's. Counting from the valence-band top, the first cell alone gave (+1/0) at 0.94 eV.", "No negative state was found to be stable in the gap (though the crossing (0/−1) lies only 0.13 eV inside the conduction band).", "At a charge of 0, with one unpaired electron, it has 2 Cu at 2.64 Å and 2 In at 2.78 Å, where S had 2 Cu at 2.31 Å and 2 In at 2.49 Å, and lies 0.5 Å off the site. At a charge of +1, it has 2 Cu at 2.67 Å and 2 In at 2.78 Å, where S had 2 Cu at 2.31 Å and 2 In at 2.49 Å, and lies 0.3 Å off the site.", "At a charge of 0 the defect can capture a hole from the valence-band top, which frees 0.90 eV. The atoms then move, by 3.8 amu^½ Å in mass-weighted distance, and give 0.18 eV to phonons, so the emission peaks at 0.71 eV. Of that relaxation, 0.05 eV is the correction for the cell's size, mostly for the ions' polarisation beyond it. The motion and its forces are only those within the cell. By the forces that set off that motion, the phonons' mean energy is 20 meV, and so the Huang–Rhys factor is 9.3. That makes the band 0.14 eV wide at half its height in the cold, and 0.23 eV at 300 K. The two states' parabolas cross 0.69 eV up, which is the classical barrier to capture without light. Any error in HSE06's gap passes into these energies. Stiff modes rule the phonons' mean energy, so the Huang–Rhys factor is a lower bound. In our tests in GaN, this method's emission peaks were 0.15 to 0.9 eV too low.", "With the Fermi level at the valence-band top, the formation energy is 7.65 eV at a charge of −3. By these runs that charge is never stable, and in a larger cell the defect may not keep it.", "Another form of this crystal is 1 meV per atom lower, so this one may be unstable to a distortion that this supercell can't hold."]}, "run_times": {"this_property": ["Our DFT code, r²SCAN single point (4 atoms, 96 k-points): 11 s on 4 vCPUs (AMD EPYC 7R43).", "Our DFT code, HSE06 single point with band energies (4 atoms, 245 k-points, bands at 4 k-points): 37 s on 16 vCPUs (AMD EPYC).", "Our DFT code, r²SCAN single point with band energies (4 atoms, 216 k-points, bands at 4 k-points): 7 s on 4 vCPUs (AMD EPYC).", "Our DFT code, r²SCAN DFPT Γ-point phonons, permittivity and Born charges with their ground state (4 atoms, 490 k-points, 5,415-point k-mesh for the density and further k-points of its own for the field's response): 2.0 min on 4 vCPUs (Intel Xeon Platinum 8488C).", "pydefect, finite-size charge corrections, 26 runs: 2 to 3 s each on 4 vCPUs, summing to 53 s.", "Its runs, timed or not, include those on the perfect crystal, and any on an element, but not those behind its hull of competing phases."]}}